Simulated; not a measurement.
{"formula": "Li4Ta3NbO12", "space_group": "R3", "property": "infrared spectrum", "method": {"name": "r²SCAN, from the harmonic vibrations at Γ and the Born charges", "program": "dft", "known_error": "In our tests of r²SCAN on 200 measured infrared and Raman lines of 41 crystals, half of the frequencies were within 1.6% and nine in ten within 7%, soft ones worst, but no intensity was compared with a measurement."}, "notes": ["By symmetry, the optical modes are 19A + 19E, seen in both Raman and infrared spectra.", "The lines are at their harmonic, transverse frequencies. Stability away from Γ wasn't calculated. Intensities are areas, averaged over directions and for a mole of the formula as it's written. A relative one has the largest as 100. Brackets give the direction of the field that is absorbed. Only the main shares of the kinetic energy are given. A line with no motion named may still stretch bonds.", "The values leave out spin–orbit coupling.", "The remaining notes are on the crystal's structure and ground state.", "In a wide-gap oxide of Ti, V, Nb, Ta, Mo or W, the gap in r²SCAN is typically 0 to 15% below the measured edge of absorption, by our tests."], "values": {"infrared_active_lines": 38, "strongest_line_cm-1": 580, "its_intensity_km_per_mol": 7416, "total_intensity_km_per_mol": 29552, "highest_polar_longitudinal_frequency_cm-1": 911, "lines": [{"frequency_cm-1": 120, "symmetry": "E (⊥ c)", "relative_intensity": 0, "raman_active": true, "kinetic_energy": "Ta 77%, O 19%"}, {"frequency_cm-1": 132, "symmetry": "E (⊥ c)", "relative_intensity": 5, "raman_active": true, "kinetic_energy": "Ta 57%, O 26%"}, {"frequency_cm-1": 149, "symmetry": "E (⊥ c)", "relative_intensity": 51, "raman_active": true, "kinetic_energy": "O 55%, Nb 24%, Ta 19%"}, {"frequency_cm-1": 155, "symmetry": "A (∥ c)", "relative_intensity": 0, "raman_active": true, "kinetic_energy": "Ta 82%"}, {"frequency_cm-1": 168, "symmetry": "A (∥ c)", "relative_intensity": 0, "raman_active": true, "kinetic_energy": "Ta 65%"}, {"frequency_cm-1": 197, "symmetry": "A (∥ c)", "relative_intensity": 2, "raman_active": true, "kinetic_energy": "Li 35%, Nb 28%, Ta 23%"}, {"frequency_cm-1": 210, "symmetry": "E (⊥ c)", "relative_intensity": 0, "raman_active": true, "kinetic_energy": "O 60%, Ta 21%"}, {"frequency_cm-1": 223, "symmetry": "A (∥ c)", "relative_intensity": 63, "raman_active": true, "kinetic_energy": "O 72%"}, {"frequency_cm-1": 240, "symmetry": "E (⊥ c)", "relative_intensity": 0, "raman_active": true, "kinetic_energy": "O 81%"}, {"frequency_cm-1": 246, "symmetry": "E (⊥ c)", "relative_intensity": 2, "raman_active": true, "kinetic_energy": "O 77%"}, {"frequency_cm-1": 259, "symmetry": "E (⊥ c)", "relative_intensity": 35, "raman_active": true, "kinetic_energy": "O 91%"}, {"frequency_cm-1": 265, "symmetry": "A (∥ c)", "relative_intensity": 0, "raman_active": true, "kinetic_energy": "Li 85%"}, {"frequency_cm-1": 271, "symmetry": "A (∥ c)", "relative_intensity": 0, "raman_active": true, "kinetic_energy": "Li 69%, O 27%"}, {"frequency_cm-1": 278, "symmetry": "A (∥ c)", "relative_intensity": 0, "raman_active": true, "kinetic_energy": "Li 65%, O 28%"}, {"frequency_cm-1": 301, "symmetry": "A (∥ c)", "relative_intensity": 0, "raman_active": true, "kinetic_energy": "Li 43%, O 40%"}, {"frequency_cm-1": 319, "symmetry": "E (⊥ c)", "relative_intensity": 31, "raman_active": true, "kinetic_energy": "O 49%, Li 23%, Ta 17%"}, {"frequency_cm-1": 351, "symmetry": "A (∥ c)", "relative_intensity": 0, "raman_active": true, "kinetic_energy": "O 86%"}, {"frequency_cm-1": 354, "symmetry": "A (∥ c)", "relative_intensity": 0, "raman_active": true, "kinetic_energy": "O 86%"}, {"frequency_cm-1": 360, "symmetry": "E (⊥ c)", "relative_intensity": 2, "raman_active": true, "kinetic_energy": "Li 74%, O 19%"}, {"frequency_cm-1": 362, "symmetry": "A (∥ c)", "relative_intensity": 1, "raman_active": true, "kinetic_energy": "O 97%"}, {"frequency_cm-1": 364, "symmetry": "E (⊥ c)", "relative_intensity": 23, "raman_active": true, "kinetic_energy": "Li 73%, O 22%"}, {"frequency_cm-1": 369, "symmetry": "E (⊥ c)", "relative_intensity": 9, "raman_active": true, "kinetic_energy": "Li 75%, O 19%"}, {"frequency_cm-1": 383, "symmetry": "E (⊥ c)", "relative_intensity": 2, "raman_active": true, "kinetic_energy": "Li 81%"}, {"frequency_cm-1": 393, "symmetry": "A (∥ c)", "relative_intensity": 0, "raman_active": true, "kinetic_energy": "O 72%"}, {"frequency_cm-1": 407, "symmetry": "E (⊥ c)", "relative_intensity": 0, "raman_active": true, "kinetic_energy": "O 84%"}, {"frequency_cm-1": 411, "symmetry": "E (⊥ c)", "relative_intensity": 0, "raman_active": true, "kinetic_energy": "O 84%"}, {"frequency_cm-1": 453, "symmetry": "A (∥ c)", "relative_intensity": 0, "raman_active": true, "kinetic_energy": "O 81%"}, {"frequency_cm-1": 455, "symmetry": "E (⊥ c)", "relative_intensity": 3, "raman_active": true, "kinetic_energy": "O 98%"}, {"frequency_cm-1": 459, "symmetry": "A (∥ c)", "relative_intensity": 0, "raman_active": true, "kinetic_energy": "O 83%"}, {"frequency_cm-1": 467, "symmetry": "A (∥ c)", "relative_intensity": 0, "raman_active": true, "kinetic_energy": "O 74%"}, {"frequency_cm-1": 580, "symmetry": "E (⊥ c)", "relative_intensity": 100, "raman_active": true, "kinetic_energy": "O 97%", "motion": "stretches Ta–O and Nb–O"}, {"frequency_cm-1": 602, "symmetry": "A (∥ c)", "relative_intensity": 60, "raman_active": true, "kinetic_energy": "O 98%", "motion": "stretches Ta–O"}, {"frequency_cm-1": 620, "symmetry": "E (⊥ c)", "relative_intensity": 2, "raman_active": true, "kinetic_energy": "O 93%", "motion": "stretches Ta–O"}, {"frequency_cm-1": 627, "symmetry": "E (⊥ c)", "relative_intensity": 2, "raman_active": true, "kinetic_energy": "O 96%", "motion": "stretches Ta–O"}, {"frequency_cm-1": 667, "symmetry": "E (⊥ c)", "relative_intensity": 1, "raman_active": true, "kinetic_energy": "O 94%", "motion": "stretches Ta–O"}, {"frequency_cm-1": 873, "symmetry": "A (∥ c)", "relative_intensity": 0, "raman_active": true, "kinetic_energy": "O 95%", "motion": "stretches Ta–O"}, {"frequency_cm-1": 884, "symmetry": "A (∥ c)", "relative_intensity": 0, "raman_active": true, "kinetic_energy": "O 94%", "motion": "stretches Ta–O"}, {"frequency_cm-1": 911, "symmetry": "A (∥ c)", "relative_intensity": 0, "raman_active": true, "kinetic_energy": "O 99%", "motion": "stretches Ta–O"}]}, "structure": {"cell": {"a": 5.136, "c": 27.638}, "sites": [["Li", "3a", 0, 0, 0], ["Li", "3a", 0, 0, 0.2489], ["Li", "3a", 0, 0, 0.4987], ["Li", "3a", 0, 0, 0.7482], ["Ta", "3a", 0, 0, 0.1405], ["Ta", "3a", 0, 0, 0.3905], ["Ta", "3a", 0, 0, 0.8904], ["Nb", "3a", 0, 0, 0.6402], ["O", "9b", 0.0459, 0.7025, 0.3567], ["O", "9b", 0.0469, 0.3439, 0.1067], ["O", "9b", 0.0469, 0.3436, 0.6066], ["O", "9b", 0.0471, 0.703, 0.8567]], "relaxed_in": "r²SCAN", "starting_structure": "an ordered model of a disordered alloy, made by putting other elements into a structure from the Materials Project or the Crystallography Open Database and relaxing it with the learned potential PET-OMat"}, "ground_state": {"method": "r²SCAN", "program": "dft", "energy_above_hull_meV_per_atom": 1, "magnetic_order": "none"}, "notes_on_the_results": {"notes": ["The Born charges, as means over directions and each element's atoms, are 1.12 for Li, 7.14 for Ta, 7.11 for Nb and −2.75 for O."]}, "run_times": {"this_property": ["r²SCAN DFPT Γ-point phonons, permittivity and Born charges with their ground state (20 atoms, 49 k-points, 49-point k-mesh for the density and further k-points of its own for the field's response): 32 s on 16 vCPUs (AMD EPYC)."]}}